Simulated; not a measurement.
{"formula": "LaIr2", "space_group": "Fd-3m", "property": "phonon spectrum", "method": {"name": "harmonic phonons by finite displacements in r²SCAN", "program": "The DFT code for the forces and phonopy 4.13 for the interpolation, with our own scripts for the force constants and sums", "known_error": "In our tests on crystals that r²SCAN makes metals without moments, the entropy at 298 K was typically 2% from the measured one and at worst 13% too low (13 crystals), the highest optical frequency at Γ, without any longitudinal shift, typically 4% and at worst 14% (14), and the zone's boundary wasn't tested."}, "notes": ["The force constants are from frozen waves at 3 distinct wavevectors, on a superlattice that is at least 10 Å across.", "The electrons are smeared by 0.15 eV, which weakens any anomaly that comes from the Fermi surface.", "The sums over the modes are given whether or not the crystal survives to each temperature, and leave out anharmonicity, thermal expansion and the electrons' part.", "The k-points can move a metal's low modes far: in our tests a denser mesh raised one by half in one metal, and made a large imaginary one real in another.", "An instability that the Fermi surface causes between the calculated wavevectors could be missed, as could a weak one to a uniform strain.", "The Debye temperature is that of a Debye spectrum with the same mean frequency, and can lie far from the usual one, which rests on the sound waves.", "The dispersion's lines are in the reciprocal axes of the conventional cell, and run from Γ up to the wave that doubles the primitive cell. A point with * is interpolated, which is least sure for the lowest branches, and can make a real mode imaginary.", "The values leave out spin–orbit coupling."], "caution": "The crystal's structure or ground state is in some doubt; see the notes after the results.", "values": {"has_imaginary_modes": false, "highest_frequency_cm-1": 188, "optical_frequencies_at_gamma_cm-1": [59, 59, 59, 71, 71, 90, 90, 90, 127, 127, 127, 142, 142, 142, 188], "frequencies_at_zone_boundary_cm-1": {"L": [54, 54, 62, 62, 71, 86, 86, 90, 114, 114, 116, 127, 127, 131, 149, 149, 164, 180], "X": [64, 64, 75, 75, 83, 83, 95, 95, 97, 97, 115, 115, 143, 143, 147, 147, 169, 169]}, "dispersion_cm-1": {"(ζ, 0, 0)": {"ζ = 0": [0, 0, 0, 59, 59, 59, 71, 71, 90, 90, 90, 127, 127, 127, 142, 142, 142, 188], "ζ = 1/4*": [26, 26, 43, 62, 62, 66, 72, 77, 92, 92, 93, 124, 124, 128, 143, 146, 146, 188], "ζ = 1/2*": [48, 48, 65, 65, 76, 78, 80, 88, 97, 97, 100, 124, 124, 128, 145, 151, 151, 186], "ζ = 3/4*": [64, 64, 65, 65, 84, 92, 92, 92, 95, 100, 103, 124, 134, 134, 151, 151, 155, 181], "ζ = 1": [64, 64, 75, 75, 83, 83, 95, 95, 97, 97, 115, 115, 143, 143, 147, 147, 169, 169]}, "(ζ, ζ, 0)": {"ζ = 0": [0, 0, 0, 59, 59, 59, 71, 71, 90, 90, 90, 127, 127, 127, 142, 142, 142, 188], "ζ = 1/4*": [26, 36, 61, 66, 66, 70, 75, 78, 91, 94, 100, 122, 124, 131, 142, 147, 150, 188], "ζ = 1/2*": [43, 62, 75, 75, 76, 81, 84, 97, 99, 102, 106, 125, 135, 140, 140, 146, 161, 182], "ζ = 3/4*": [58, 70, 75, 80, 80, 81, 93, 93, 98, 100, 119, 126, 139, 141, 142, 146, 169, 174], "ζ = 1": [64, 64, 75, 75, 83, 83, 95, 95, 97, 97, 115, 115, 143, 143, 147, 147, 169, 169]}, "(ζ, ζ, ζ)": {"ζ = 0": [0, 0, 0, 59, 59, 59, 71, 71, 90, 90, 90, 127, 127, 127, 142, 142, 142, 188], "ζ = 1/8*": [19, 19, 41, 61, 63, 63, 74, 74, 91, 91, 94, 123, 127, 127, 143, 143, 146, 188], "ζ = 1/4*": [34, 34, 65, 69, 69, 76, 79, 79, 97, 97, 98, 124, 127, 127, 146, 146, 152, 187], "ζ = 3/8*": [46, 46, 67, 67, 70, 84, 84, 91, 106, 108, 108, 127, 127, 131, 148, 148, 158, 183], "ζ = 1/2": [54, 54, 62, 62, 71, 86, 86, 90, 114, 114, 116, 127, 127, 131, 149, 149, 164, 180]}}, "density_of_states": {"bin_width_cm-1": 10, "percent_of_modes": [0, 0, 0, 1, 2, 4, 10, 11, 11, 12, 7, 3, 8, 8, 11, 3, 3, 3, 3]}, "mean_frequency_cm-1": 107, "mean_frequency_by_element_cm-1": {"La": 106, "Ir": 107}, "debye_temperature_of_the_mean_frequency_K": 205, "widest_gap_cm-1": 0, "zero_point_energy_meV_per_atom": 19.9, "vibrational_free_energy_meV_per_atom": {"50 K": 19, "100 K": 12, "200 K": -16, "298 K": -55, "600 K": -221, "1000 K": -501}, "vibrational_entropy_J_per_K_mol_atoms": {"50 K": 6.7, "100 K": 18.4, "200 K": 33.8, "298 K": 43.4, "600 K": 60.6, "1000 K": 73.3}, "isochoric_heat_capacity_J_per_K_mol_atoms": {"50 K": 12.5, "100 K": 20.3, "200 K": 23.6, "298 K": 24.3, "600 K": 24.8, "1000 K": 24.9}, "isochoric_specific_heat_at_298_K_J_per_g_K": 0.14, "mean_on_site_force_constant_N_per_m": {"La": 100, "Ir": 147}, "rms_displacement_along_one_axis_at_298_K_Å": {"La": 0.084, "Ir": 0.073}, "rms_displacement_along_one_axis_at_0_K_Å": {"La": 0.036, "Ir": 0.031}}, "structure": {"origin_choice": 2, "cell": {"a": 7.702}, "sites": [["La", "8a", 0.125, 0.125, 0.125], ["Ir", "16d", 0.5, 0.5, 0.5]], "relaxed_in": "r²SCAN", "starting_structure": "a measured one from the Crystallography Open Database"}, "ground_state": {"method": "r²SCAN", "program": "dft", "energy_above_hull_meV_per_atom": 0, "magnetic_order": "none"}, "notes_on_the_results": {"notes": ["The zone's boundary is listed only where a wave doubles the cell. The softest mode there has 95% of its kinetic energy on Ir, and moves the atoms mostly across the wavevector. Ir moves furthest.", "The spectrum has no gap wider than 6 cm⁻¹.", "The remaining notes are on the crystal's structure and ground state.", "Spin–orbit coupling takes the ground state's density of states at the Fermi level from 0.31 to 0.56 per eV per atom. So large a change may come from a sharp peak, and is then unreliable."]}, "run_times": {"this_property": ["r²SCAN single point (6 atoms, 10×10×10 k-mesh): 11 s on 4 vCPUs (AMD EPYC).", "r²SCAN single point, 7 runs: from 21 s (6 atoms, 10×10×10 k-mesh) to 68 s (12 atoms, 500 k-points) on 16 vCPUs (AMD EPYC), summing to 4.7 min.", "phonopy, phonon spectrum and thermal properties from given force constants (6 atoms): 2 s on 4 vCPUs (AMD EPYC).", "phonopy, phonon density of states from given force constants (6 atoms): 2 s on 4 vCPUs (AMD EPYC).", "phonopy, phonon dispersion from given force constants (6 atoms): 2 s on 4 vCPUs (AMD EPYC).", "Together these used 77 vCPU-minutes."]}}